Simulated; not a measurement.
{"formula": "Tl2CaSnO6", "space_group": "R3", "property": "electric field gradients and quadrupole couplings", "method": {"name": "r²SCAN", "program": "dft", "known_error": "In our tests on 74 crystals, 83 quadrupole couplings of various elements lay typically 10% from the measured ones, and within 25% four times in five, though small ones can be far off."}, "notes": ["The gradients are for atoms at rest. Vzz is the tensor's principal value of largest size. A coupling is the size of eQVzz/h, for the isotope's tabulated quadrupole moment Q (Stone, IAEA, INDC(NDS)-0833, 2021). A site's number counts its element's sites in the structure's order.", "Spin–orbit coupling is left out, which can move the gradients at and beside Tl and Sn. In our tests it moved some heavy elements' by next to nothing, and Bi's in Bi₂Se₃ by over half.", "We haven't compared a gradient at Tl1 and Tl2 with measurement, so the known error doesn't cover it.", "The remaining notes are on the crystal's structure and ground state.", "The gap of an oxide of Zn, Cd, In or tetravalent Sn in r²SCAN is often half the real one."], "caution": "Some of these results are doubtful; see the notes after them.", "values": {"sites": {"Tl1": {"Vzz_1e21_V_per_m2": 26.2, "asymmetry": 0.0}, "Tl2": {"Vzz_1e21_V_per_m2": 12.9, "asymmetry": 0.0}, "Ca": {"Vzz_1e21_V_per_m2": 1.13, "asymmetry": 0.0, "isotope": "43Ca", "quadrupole_coupling_size_MHz": 1.11, "highest_NQR_line_MHz": 0.239}, "Sn": {"Vzz_1e21_V_per_m2": 1.09, "asymmetry": 0.0}, "O1": {"Vzz_1e21_V_per_m2": -7.54, "asymmetry": 0.89, "Vzz_axis": "at 76° to its shortest bond (to Sn)", "isotope": "17O", "quadrupole_coupling_size_MHz": 4.67, "highest_NQR_line_MHz": 1.26}, "O2": {"Vzz_1e21_V_per_m2": -6.32, "asymmetry": 0.9, "Vzz_axis": "at 73° to its shortest bond (to Sn)", "isotope": "17O", "quadrupole_coupling_size_MHz": 3.91, "highest_NQR_line_MHz": 1.05}}}, "structure": {"cell": {"a": 5.665, "c": 14.91}, "sites": [["Tl", "3a", 0, 0, 0], ["Tl", "3a", 0, 0, 0.4964], ["Ca", "3a", 0, 0, 0.2195], ["Sn", "3a", 0, 0, 0.7118], ["O", "9b", 0.0358, 0.3355, 0.7791], ["O", "9b", 0.0542, 0.6687, 0.2866]], "relaxed_in": "r²SCAN", "starting_structure": "a calculated one from the Alexandria database"}, "ground_state": {"method": "r²SCAN", "program": "dft", "energy_above_hull_meV_per_atom": 26, "magnetic_order": "none"}, "notes_on_the_results": {"notes": ["By Löwdin's projections, O1's p orbital along the axis of Vzz holds 1.79 electrons, and the two across it 1.60 each on average; O2's p orbital along the axis of Vzz holds 1.77 electrons, and the two across it 1.61 each on average. These counts move charge from anions to cations, so they compare only between sites with like neighbours, and to about 0.03 electron. In our tests an imbalance of under 0.2 electron followed the gradient poorly.", "Where the asymmetry is near 1, Vzz's sign and axis say little."]}, "run_times": {"this_property": ["r²SCAN single point with electric field gradients (10 atoms, 320 k-points): 13 s on 4 vCPUs (Intel Xeon).", "r²SCAN single point (10 atoms, 320 k-points): 18 s on 4 vCPUs (Intel Xeon).", "Together these used 2.1 vCPU-minutes."]}}